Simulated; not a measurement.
{"formula": "C13H8F2N4S", "space_group": "C2/c", "property": "band gap", "method": {"name": "HSE06, without phonons or spin–orbit coupling, but for the values that name the coupling", "program": "dft", "known_error": ""}, "notes": ["HSE06's band edges were sought on its k-mesh, at points where the ground state's bands lie at or near their edges, and where its own levels pointed to a narrower gap. So a place that symmetry doesn't fix is usually taken from those bands, and is only rough.", "Coordinates of k are in the reciprocal axes of the conventional cell."], "structure": {"cell": {"a": 14.465, "b": 12.467, "c": 6.817, "beta": 92.03}, "sites": [["C", "4e", 0, 0.0034, 0.25], ["C", "8f", 0.0703, 0.3295, 0.9284], ["C", "8f", 0.1029, 0.2488, 0.8087], ["C", "8f", 0.13, 0.4133, 0.9711], ["C", "8f", 0.1914, 0.2499, 0.7364], ["C", "8f", 0.2195, 0.4174, 0.9065], ["C", "8f", 0.2497, 0.3348, 0.7877], ["H", "8f", 0.0019, 0.3281, 0.9873], ["H", "8f", 0.1798, 0.1633, 0.2619], ["H", "8f", 0.214, 0.1848, 0.6448], ["H", "8f", 0.2352, 0.0166, 0.052], ["N", "8f", 0.0459, 0.1581, 0.7651], ["N", "8f", 0.0769, 0.0595, 0.775], ["S", "4e", 0, 0.1388, 0.25], ["F", "8f", 0.0983, 0.4941, 0.0808]], "relaxed_in": "r²SCAN+rVV10", "starting_structure": "a measured one from the Crystallography Open Database"}, "values": {"band_gap_eV": 2.2, "gap_type": "indirect, but nearly direct", "valence_top_at": "near k = (0, 0.5, 0)", "conduction_bottom_at": "Γ", "least_direct_gap_eV": 2.22, "least_direct_gap_at": "Γ", "band_gap_with_spin_orbit_eV": 2.2}, "ground_state": {"method": "r²SCAN+rVV10", "program": "dft", "energy_above_hull_meV_per_atom": 404, "band_gap_eV": 1.49, "magnetic_order": "none"}, "notes_on_the_results": {"notes": ["At their nearest, the two edges' k-points lie 0.25 Å⁻¹ apart.", "Spin–orbit coupling doesn't change the gap in r²SCAN on this structure, and so is taken not to change HSE06's."]}, "run_times": {"this_property": ["HSE06 single point with band energies (56 atoms, 24 k-points, bands at 3 k-points): 67 s on 32 vCPUs (Intel Xeon).", "r²SCAN single point, 2 runs (56 atoms): 14 s (16 k-points) and 25 s (64 k-points) on 16 vCPUs (Intel Xeon).", "r²SCAN single point with band energies, 2 runs (56 atoms, 16 k-points): 10 s (bands at 14 k-points) and 68 s (bands at 58 k-points) on 16 vCPUs (Intel Xeon).", "r²SCAN+SOC single point with band energies (56 atoms, 16 k-points, with a search for the band edges over many further k-points): 70 s on 16 vCPUs (Intel Xeon).", "Together these used 86 vCPU-minutes.", "Of these, the runs added for a study of the band edges with spin–orbit coupling (methods run: r²SCAN, r²SCAN+SOC) used 50 vCPU-minutes.", "A calculation may also rest on runs that weren't added for it."]}}